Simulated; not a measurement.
{"formula": "W2CoRh", "space_group": "P4/mmm", "property": "plasma frequency and Fermi velocity", "method": {"name": "r²SCAN", "program": "The DFT code and BoltzTraP2 26.3.1", "known_error": "In our tests on 28 metals, its plasma frequencies missed the measured ones by 13% in the median and were mostly too high, most of all in the magnets Fe and FeSn, at 1.7 and 2.6 times the measured."}, "notes": ["BoltzTraP2 interpolated the bands from 161 irreducible k-points. The sums over the Fermi surface are at 300 K, without spin–orbit coupling. The plasma frequency is Drude's, unscreened. All electrons are taken to have one mean free path λ, which isn't calculated. Correlations that make electrons heavier are left out.", "These are the figures of the magnetic order that is given, and can change much with that order.", "The remaining notes are on the crystal's structure and ground state.", "r²SCAN puts the magnetic metals Cr, Fe and Co too low in energy beside many of their compounds, so one that has been made can seem unstable, most of all where that element is among its competing phases.", "r²SCAN can give a metal moments that are too large, or that the real one lacks, and can choose the wrong order."], "values": {"plasma_frequency_eV": 5.86, "rms_fermi_velocity_1e5_m_per_s": 6.32, "resistivity_times_mean_free_path_1e-16_ohm_m2": 9.67, "lowest_plasma_frequency_eV": 4.34, "highest_plasma_frequency_eV": 6.49, "resistivity_times_mean_free_path_along_best_axis_1e-16_ohm_m2": 8.22, "resistivity_times_mean_free_path_along_worst_axis_1e-16_ohm_m2": 15.0}, "structure": {"cell": {"a": 2.718, "c": 7.55}, "sites": [["W", "2g", 0, 0, 0.2388], ["Co", "1c", 0.5, 0.5, 0], ["Rh", "1d", 0.5, 0.5, 0.5]], "relaxed_in": "r²SCAN", "starting_structure": "a calculated one from the Alexandria database"}, "ground_state": {"method": "r²SCAN", "program": "dft", "energy_above_hull_meV_per_atom": 95, "magnetic_order": "antiferromagnetic"}, "notes_on_the_results": {"notes": ["The plasma frequency is 6.49 eV in the ab plane and 4.34 along c, with a root mean square of 5.86. On their own k-mesh, these sums have 0.46 states per eV and atom at the Fermi level.", "The resistivity times λ is 8.22 × 10⁻¹⁶ Ω m² in the ab plane and 15.0 along c, with a harmonic mean of 9.67."]}, "run_times": {"this_property": ["r²SCAN single point with band energies, 3 runs (8 atoms, 2,304 k-points, spin-polarised): from 19 s (bands at 72 k-points) to 34 s (bands at 320 k-points) on 16 vCPUs (AMD EPYC), summing to 80 s.", "BoltzTraP2, band interpolation and Boltzmann transport, 2 runs (8 atoms, 14 bands): 13 s (72 irreducible k-points) and 17 s (161 irreducible k-points) on 4 vCPUs (AMD EPYC).", "Together these used 23 vCPU-minutes."]}}